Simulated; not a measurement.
{"formula": "Sn7GeO16", "space_group": "Immm", "property": "point defect", "of": {"defect": "interstitial O"}, "method": {"name": "HSE06 supercell at one k-point, with the atoms held where r²SCAN left them after a search in PBEsol, and corrected for its size", "program": "VASP 6.6.1, with our DFT code for the band gap and the permittivities, and pydefect 0.10.1 for the correction", "known_error": "This sort of defect wasn't checked systematically, but donors' levels deeper than 0.1 eV were 0.3 eV from measured ones on average, and anion vacancies' 0.5 eV."}, "notes": ["Charges from 0 to −2 were calculated, in a supercell of 120 atoms whose images lie 12.3 Å apart. There, at one mean-value k-point, away from Γ, VASP relaxed nine defect structures with PBEsol, and then, with r²SCAN, the best at each charge that the defect held. A relaxation stops, often at its first step in the second functional, once it is predicted to gain under 4 meV more in the first or 8 meV in the second, and that gain is counted. One that runs out of steps may have up to 50 meV left. The size correction (after Kumagai and Oba) uses a static permittivity of 9.9 to 13.1 by axis.", "VASP then ran HSE06 on three of the defect's structures and on the perfect cell, with the atoms held. Those are the states that were stable in r²SCAN or might become so, and the hybrid hasn't tested any other charge. The valence-band top is the perfect cell's highest level, moved by r²SCAN's step from its k-point to the true top, and the gap of 2.8 eV is HSE06's by our DFT code. These values leave out spin–orbit coupling, which hardly changes the ground state's gap.", "Only its likeliest places were calculated, so a lower one may have been missed. Only the nearest neighbours are listed, so longer bonds may be left out.", "The remaining notes are on the crystal's structure and ground state.", "The gap of an oxide of Zn, Cd, In or tetravalent Sn in r²SCAN is often half the real one."], "caution": "Some of these results are doubtful; see the notes after them.", "structure": {"cell": {"a": 6.671, "b": 6.682, "c": 12.634}, "sites": [["Sn", "2a", 0, 0, 0], ["Sn", "4i", 0, 0, 0.2544], ["Sn", "4j", 0.5, 0, 0.1233], ["Sn", "4j", 0.5, 0, 0.3765], ["Ge", "2c", 0.5, 0.5, 0], ["O", "4e", 0.3035, 0, 0], ["O", "4f", 0.2051, 0.5, 0], ["O", "8l", 0, 0.1872, 0.3849], ["O", "8l", 0, 0.1944, 0.1268], ["O", "8m", 0.3064, 0, 0.2491]], "relaxed_in": "r²SCAN", "starting_structure": "an ordered model of a disordered alloy, made by putting other elements into a structure from the Materials Project or the Crystallography Open Database and relaxing it with the learned potential PET-OMat"}, "values": {"host_band_gap_eV": 2.84, "stable_charges": [0], "further_charges_may_be_stable": true, "transition_levels": []}, "ground_state": {"method": "r²SCAN", "program": "our DFT code", "energy_above_hull_meV_per_atom": 20, "magnetic_order": "none"}, "notes_on_the_results": {"notes": ["The defect is neutral at every Fermi level, with no level found in the gap. No positive state was found to be stable in the gap. No negative state was found to be stable in the gap.", "Counting from the valence-band top, the study from r²SCAN's energies, in the same gap, has no level in the gap.", "At a charge of 0, it has 1 O at 1.50 Å, and one O atom has moved 0.7 Å away from it.", "At a charge of 0, HSE06 leaves a force of 1.4 eV/Å, net of any in the perfect cell, on an atom, so that state might gain up to some tenths of an eV by relaxing.", "No run was made at a positive charge, since the search stops where PBEsol shows no level of the defect's own for more holes, so such a state isn't ruled out.", "HSE06 often makes so wide a gap too narrow, by a few tenths of an eV or, in the widest, by over 2 eV, so levels may lie further from one edge or both than is given, and one just inside the true gap may be missed."]}, "run_times": {"this_property": ["Our DFT code, r²SCAN single point (24 atoms, 32 k-points): 11 s on 4 vCPUs (AMD EPYC).", "Our DFT code, HSE06 single point (24 atoms, 32 k-points): 51 s on 16 vCPUs (AMD EPYC).", "Our DFT code, r²SCAN single point with band energies (24 atoms, 75 k-points, bands at 4 k-points): 14 s on 4 vCPUs (AMD EPYC).", "Our DFT code, r²SCAN DFPT Γ-point phonons, permittivity and Born charges with their ground state (24 atoms, 72 k-points, further k-points of its own for the field's response): 2.2 min on 16 vCPUs (AMD EPYC).", "pydefect, finite-size charge corrections, 8 runs: 2 to 4 s each on 4 vCPUs (AMD EPYC), summing to 24 s.", "Its runs, timed or not, include those on the perfect crystal, and the semilocal search for the defect's structures."]}}